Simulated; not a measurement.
{"formula": "Ag4HfTe4", "space_group": "I-42m", "property": "Bader charges", "method": {"name": "r²SCAN+rVV10, with Bader's analysis of the density", "program": "our DFT code", "known_error": "In our tests on over 100 crystals, our DFT code's and VASP's mean charges of an element differed by 0.01 e in the median, and by about 0.3 e at most, in perchlorates, where our DFT code's match a calculation with all the electrons."}, "notes": ["Sites are numbered by element in the order of the structure's list, and are given only where an element's atoms differ by 0.05 e or more.", "A Bader charge is not an oxidation state: in a salt it's usually smaller, and in an alloy it also counts how the atoms share the space.", "Our own script averages the atoms' charges, and gives any maximum of the density on a bond between two like atoms of a non-metal or metalloid to those atoms.", "The values leave out spin–orbit coupling.", "The remaining notes are on the crystal's structure and ground state.", "r²SCAN+rVV10 puts Cu's and Ag's filled d levels too high, so such a compound's gap is typically 0.6 to 1.1 eV too narrow, and can close.", "With spin–orbit coupling a gap in r²SCAN+rVV10 is usually too narrow, so it needn't be nearer the real one than the gap without."], "structure": {"cell": {"a": 6.438, "c": 12.875}, "sites": [["Ag", "4c", 0, 0.5, 0], ["Ag", "4e", 0, 0, 0.2443], ["Hf", "2a", 0, 0, 0], ["Te", "8i", 0.2494, 0.2494, 0.1236]], "relaxed_in": "r²SCAN+rVV10", "starting_structure": "a calculated one from the Alexandria database"}, "values": {"mean_charges_e": {"Ag": 0.09, "Hf": 1.72, "Te": -0.52}, "charges_of_unlike_sites_e": {"Ag1": 0.04, "Ag2": 0.14}, "mean_basin_volumes_Å3": {"Ag": 24.4, "Hf": 16.3, "Te": 38.2}}, "ground_state": {"method": "r²SCAN+rVV10", "program": "our DFT code", "energy_above_hull_meV_per_atom": 60, "magnetic_order": "none"}, "run_times": {"this_property": ["Our DFT code, r²SCAN+rVV10 single point with Bader charges (9 atoms, 147 k-points): 32 s on 4 vCPUs (AMD EPYC)."]}}